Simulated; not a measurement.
{"formula": "Y2Rh3Ge5", "space_group": "Ibam", "property": "surface energy and work function", "of": {"face": "(1 1 0)", "terminations": ["Ge, with 2 Rh at 0.50 Å beneath it as cut", "Y, with 2 Ge at 0.64 Å beneath it as cut"]}, "method": {"name": "r²SCAN on a slab", "program": "dft", "known_error": "In our r²SCAN tests on four faces of Fe and Ni, work functions were 0.25 to 1.0 eV too low, and Fe's mean surface energy matched measurement; other magnets' are untested."}, "notes": ["The slab was started in the crystal's magnetic order, and no other was tried at the face.", "The surface stress is rough: in our test on one face of a metal, it went from 0.8 to 1.9 N/m with the mesh and the thickness.", "The cut breaks 17.3 Y–Ge (2.96 to 3.27 Å), 10.8 Rh–Ge (2.37 to 2.62 Å), 4.3 Ge–Ge (2.65 Å) and 4.3 Y–Rh (3.12 Å) bonds per nm², for the two new faces together.", "The slab's two sides differ, so its energy and stress are their means, and any pair of numbers is in the order of the terminations.", "The slab is bare and stoichiometric. A learned potential (PET-OMat) chose its cut and starting positions, from which r²SCAN relaxed it, with its middle held. A reconstruction may have been missed, and no other thickness was tried."], "caution": "The crystal's structure or ground state is in some doubt; see the notes after the results.", "values": {"mean_surface_energy_J_per_m2": 1.42, "work_function_eV": [4.54, 3.76], "mean_tensile_surface_stress_averaged_over_directions_N_per_m": 1.8, "outer_atoms_move_out_from_slab_middle_A": [{"Ge": 0.06}, {"Y": -0.31}]}, "structure": {"cell": {"a": 10.056, "b": 11.852, "c": 5.95}, "sites": [["Y", "8j", 0.2289, 0.3657, 0], ["Rh", "4a", 0, 0, 0.25], ["Rh", "8j", 0.1069, 0.6419, 0], ["Ge", "4b", 0.5, 0, 0.25], ["Ge", "8g", 0, 0.2207, 0.25], ["Ge", "8j", 0.1629, 0.098, 0]], "relaxed_in": "r²SCAN", "starting_structure": "a calculated one from the Materials Project", "slab": {"atoms": 40, "thickness_A": 15.3, "surface_cell": {"a": 5.95, "b": 8.32, "gamma": 69.1}}}, "ground_state": {"method": "r²SCAN", "program": "dft", "energy_above_hull_meV_per_atom": 0, "magnetic_order": "ferromagnetic", "kind_of_order_is_decided_in_this_method": false}, "notes_on_the_results": {"notes": ["Another cut of this face gives 1.45 J/m², as the mean of its two sides.", "Another cut of this face gives 1.45 J/m².", "The remaining notes are on the crystal's structure and ground state.", "The crystal's relaxation began in space group C2/c with 20 atoms in the primitive cell, and ended within 0.03 Å of the higher symmetry of space group Ibam.", "The magnetic order is undecided, since the lowest states are too close to rank with confidence. DFT often gives a metal weak moments that the real one lacks, so this one's may not be real."]}, "run_times": {"this_property": ["The learned potential PET-OMat, first guess at the structure, which DFT may not use (20 atoms): 12 s on 4 vCPUs (AMD EPYC).", "The learned potential PET-OMat, screening and relaxations of candidate slabs, 3 runs (at most 96 atoms): from 77 s (1 face) to 5.1 min (12 faces) on 16 vCPUs, summing to 8.5 min.", "r²SCAN relaxation in a fixed cell, 9 runs (spin-polarised, cell with vacuum): from 2.9 min (40 atoms, 28 k-points, 5 steps) to 34 min (80 atoms, 20 k-points, 10 steps) on 16 vCPUs (Intel Xeon), summing to 1.8 h.", "r²SCAN single point, 13 runs: from 67 s (40 atoms, 60 k-points, cell with vacuum) to 42 min (80 atoms, 35 k-points, spin-polarised, cell with vacuum) on 16 vCPUs (Intel Xeon), summing to 94 min.", "Together these used 57 vCPU-hours.", "These runs were for 5 cuts of its faces together."]}}